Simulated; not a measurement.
{"formula": "Fe3OF5", "space_group": "Pmn2_1", "property": "electric field gradients and quadrupole couplings", "method": {"name": "r²SCAN+U (U = 2.5 eV on Fe)", "program": "dft", "known_error": "In our tests on 74 crystals, none a known magnet or with a U, 83 quadrupole couplings lay typically 10% from the measured ones, but small ones can be far off, and in four salts with nearly degenerate d orbitals Fe's Mössbauer splittings were mostly 1.6 to 3 times too large."}, "notes": ["The gradients are for atoms at rest. Vzz is the tensor's principal value of largest size. A coupling is the size of eQVzz/h, for the isotope's tabulated quadrupole moment Q (Stone, IAEA, INDC(NDS)-0833, 2021). A site's number counts its element's sites in the structure's order.", "The gradients are those of the magnetic state, whose order, uneven filling of the orbitals or slight distortion can give a site a gradient or an asymmetry that the structure's symmetry forbids. Where it makes a site's atoms differ, the largest is given. An NQR line leaves out the hyperfine field of that order, which would split it.", "The remaining notes are on the crystal's structure and ground state.", "In our tests on five chlorides and bromides, the gap in r²SCAN with a U was up to 1.5 eV too narrow. We have tested no fluoride, whose gap may be several eV too narrow.", "r²SCAN+U can choose the wrong magnetic order, or give one to a crystal that really has none."], "caution": "Some of these results are doubtful; see the notes after them.", "structure": {"cell": {"a": 3.149, "b": 4.748, "c": 14.194}, "sites": [["Fe", "2a", 0, 0.2107, 0], ["Fe", "2a", 0, 0.2315, 0.3489], ["Fe", "2a", 0, 0.2672, 0.6774], ["O", "2a", 0, 0.9485, 0.4466], ["F", "2a", 0, 0.5294, 0.2465], ["F", "2a", 0, 0.5412, 0.9166], ["F", "2a", 0, 0.569, 0.576], ["F", "2a", 0, 0.9491, 0.1093], ["F", "2a", 0, 0.9608, 0.7729]], "relaxed_in": "r²SCAN+U (U = 2.5 eV on Fe)", "starting_structure": "a calculated one from the Alexandria database"}, "values": {"sites": {"Fe1": {"Vzz_1e21_V_per_m2": -7.5, "asymmetry": 0.52}, "Fe2": {"Vzz_1e21_V_per_m2": 13.8, "asymmetry": 0.08}, "Fe3": {"Vzz_1e21_V_per_m2": 17.9, "asymmetry": 0.1}, "O": {"Vzz_1e21_V_per_m2": -4.67, "asymmetry": 0.18, "Vzz_axis": "at 89° to its shortest bond (to Fe)", "isotope": "17O", "quadrupole_coupling_size_MHz": 2.89, "highest_NQR_line_MHz": 0.861}, "F1": {"Vzz_1e21_V_per_m2": -6.26, "asymmetry": 0.69}, "F2": {"Vzz_1e21_V_per_m2": 7.33, "asymmetry": 0.77}, "F3": {"Vzz_1e21_V_per_m2": -7.74, "asymmetry": 0.37}, "F4": {"Vzz_1e21_V_per_m2": 6.88, "asymmetry": 0.9}, "F5": {"Vzz_1e21_V_per_m2": -6.26, "asymmetry": 0.88}}}, "ground_state": {"method": "r²SCAN+U", "program": "dft", "energy_above_hull_meV_per_atom": 23, "magnetic_order": "antiferromagnetic"}, "notes_on_the_results": {"notes": ["By Löwdin's projections, O's p orbital along the axis of Vzz holds 1.81 electrons, and the two across it 1.70 each on average. These counts move charge from anions to cations, so they compare only between sites with like neighbours, and to about 0.03 electron. In our tests an imbalance of under 0.2 electron followed the gradient poorly.", "Where the asymmetry is near 1, Vzz's sign and axis say little.", "The remaining notes are on the crystal's structure and ground state.", "Another structure of this formula, one from the Materials Project in space group C2/m, lies 9 meV per atom below the crystal.", "In rougher runs, whose k-points may differ, another magnetic order lies only 3.4 meV per Fe above the one that is given, and has a gap in r²SCAN+U that is about 0.4 eV wider.", "The electrons with a U may settle in several states, and this is the lowest that a search found in this cell."]}, "run_times": {"this_property": ["r²SCAN+U single point with electric field gradients (18 atoms, 192 k-points, spin-polarised): 63 s on 16 vCPUs (AMD EPYC).", "r²SCAN+U single point (18 atoms, 192 k-points, spin-polarised): 81 s on 16 vCPUs (AMD EPYC).", "Together these used 38 vCPU-minutes."]}}